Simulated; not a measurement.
{"formula": "Ca2MgRhO6", "space_group": "P2_1/c", "property": "relaxed structure and formation energy", "method": {"name": "r²SCAN", "program": "dft", "known_error": "On oxides and halides in our tests, it missed measured formation enthalpies by 0.07 eV per atom and volumes by 1% on average. Its competing phases and elements may have used one too. Put on one zero, their energies agreed within 0.13 meV per atom in nine of ten, but about one magnetic run in fifty ended in another state."}, "notes": ["A learned potential took the relaxation's first steps, and DFT finished it. No distortion of lower symmetry was looked for, except any that an order of spins or orbitals brings, so the crystal may be unstable against one.", "The hull is built from a list of measured and predicted phases of these elements, in the same method. Most of those were relaxed by a learned potential and then loosely by DFT, which in a few left the potential's cell as it was.", "In our tests the cohesive energies of 22 transition metals missed by 0.4 eV per atom on average, and a compound carries its elements' errors in proportion.", "A label such as O1 counts that element's sites, in the structure's order.", "The formation energy is relative to fcc Ca, hcp Mg, fcc Rh and O₂ molecules.", "Our list of phases has no other structure of this formula, so none was compared.", "Its gap is called direct or indirect in the zone of the magnetic cell, which is twice as large as the crystal's primitive cell and folds its bands.", "The calculation leaves out spin–orbit coupling, which is strong on Rh, and can change or remove the moments, and with them the order and any gap.", "r²SCAN can choose the wrong magnetic order, or give one to a crystal that really has none."], "caution": "Some of these results are doubtful; see the notes after them.", "structure": {"cell": {"a": 5.367, "b": 5.535, "c": 9.337, "beta": 124.97}, "sites": [["Ca", "4e", 0.2618, 0.0562, 0.7487], ["Mg", "2a", 0, 0, 0], ["Rh", "2d", 0.5, 0, 0.5], ["O", "4e", 0.1692, 0.0252, 0.258], ["O", "4e", 0.2551, 0.6958, 0.0445], ["O", "4e", 0.3562, 0.2135, 0.0484]], "relaxed_in": "r²SCAN", "before_relaxation": {"source": "a calculated one from the Alexandria database", "space_group": "P2_1/c", "cell": {"a": 5.43, "b": 5.626, "c": 9.449, "beta": 124.96}, "sites": [["Ca", "4e", 0.2626, 0.0587, 0.7485], ["Mg", "2a", 0, 0, 0], ["Rh", "2d", 0.5, 0, 0.5], ["O", "4e", 0.1632, 0.0285, 0.2568], ["O", "4e", 0.2543, 0.6953, 0.0469], ["O", "4e", 0.3601, 0.2111, 0.0512]]}}, "values": {"formation_energy_eV_per_atom": -2.197, "energy_above_hull_meV_per_atom": 23, "cohesive_energy_eV_per_atom": 5.03, "band_gap_eV": 0.35, "gap_is_direct": true, "least_direct_gap_eV": 0.35, "density_g_per_cm3": 4.43, "volume_Å3_per_atom": 11.36, "magnetic_order": "antiferromagnetic", "kind_of_order_is_decided_in_this_method": true, "net_moment_μB_per_formula_unit": 0.0, "dimensions_of_bonding": 3, "is_polar": false, "nearest_neighbours_Å": {"Rh–O": 1.92, "Mg–O": 2.03, "Ca–O": 2.32}, "neighbours": {"Ca": "8 O at 2.32 to 2.69 Å [1 more O at 3.12 Å]", "Mg": "6 O (2 at 2.03, 2 at 2.06 and 2 at 2.07 Å) [MgO₆ octahedron]", "Rh": "6 O (4 at 1.92 and 2 at 1.93 Å) [RhO₆ octahedron]", "O1": "1 Rh at 1.92 Å, 1 Mg at 2.03 Å and 2 Ca at 2.32 and 2.38 Å", "O2": "1 Rh at 1.92 Å, 1 Mg at 2.06 Å and 3 Ca (1 at 2.35, 1 at 2.57 and 1 at 2.66 Å)", "O3": "1 Rh at 1.93 Å, 1 Mg at 2.07 Å and 3 Ca (1 at 2.36, 1 at 2.54 and 1 at 2.69 Å)"}, "shortest_distances_of_other_pairs_Å": {"Ca–Mg": 3.11, "Ca–Rh": 3.12, "Ca–Ca": 3.76, "Mg–Rh": 3.83}, "lowest_mixture_of_other_formulas": [{"formula": "Ca5Rh3O12", "space_group": "P-62m", "share_of_atoms": 0.667, "formation_energy_eV_per_atom": -2.113, "structure_is_from": "our own calculations"}, {"formula": "MgO", "space_group": "Fm-3m", "share_of_atoms": 0.2, "formation_energy_eV_per_atom": -2.973, "structure_is_from": "the Materials Project"}, {"formula": "CaO2", "space_group": "C2/c", "share_of_atoms": 0.1, "formation_energy_eV_per_atom": -2.161, "structure_is_from": "OQMD"}, {"formula": "O2", "space_group": "C2/m", "share_of_atoms": 0.033, "formation_energy_eV_per_atom": -0.028, "structure_is_from": "the Materials Project"}], "energy_above_that_mixture_meV_per_atom": 23}, "notes_on_the_results": {"notes": ["Through its 8 O, Ca shares faces with 1 Mg and 1 Rh, edges with 4 Ca, 2 Mg and 2 Rh, and corners with 6 Ca, 1 Mg and 1 Rh. Through its 6 O, Mg shares faces with 2 Ca, edges with 4 Ca, and corners with 2 Ca and 6 Rh. Through its 6 O, Rh shares faces with 2 Ca, edges with 4 Ca, and corners with 2 Ca and 6 Mg.", "Without a U, the gap in r²SCAN of a compound with moments on an open d shell can be several times too narrow."]}, "run_times": {"relaxation_and_ground_state": ["The learned potential PET-MAD, first guess at the structure, which DFT may not use (20 atoms): 13 s on 4 vCPUs (AMD EPYC).", "r²SCAN single point, 2 runs (20 atoms): 14 s (36 k-points, spin-polarised) and 17 s (90 k-points, light settings) on 4 vCPUs (AMD EPYC).", "r²SCAN single point, 15 runs (spin-polarised): from 9 s (20 atoms, 96 k-points, light settings) to 60 s (40 atoms, 96 k-points) on 16 vCPUs (AMD EPYC), summing to 5.0 min.", "r²SCAN relaxation, 2 runs (spin-polarised): 16 s (20 atoms, 90 k-points, 5 steps) and 52 s (40 atoms, 96 k-points, 4 steps) on 16 vCPUs (AMD EPYC).", "r²SCAN single point with band energies, 2 runs (40 atoms, 96 k-points, spin-polarised): 93 s (bands at 31 k-points) and 1.9 min (bands at 174 k-points) on 16 vCPUs (AMD EPYC).", "Together these used 2.6 vCPU-hours."]}}